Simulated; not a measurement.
{"formula": "C28H16Cu2FeN12", "space_group": "P-1", "property": "point defect", "of": {"defect": "H vacancy", "site": ["H", "2i", 0.1736, 0.4882, 0.9099]}, "method": {"name": "HSE06 supercell at one k-point, with the atoms held where r²SCAN+rVV10 left them after a search in PBEsol, and corrected for its size", "program": "VASP 6.6.1, with our DFT code for the band gap and the permittivities, and pydefect 0.10.1 for the correction"}, "notes": ["Only the nearest neighbours are listed, so longer bonds may be left out.", "HSE06 may make the gap of a non-magnetic compound of Fe far too wide, as it does pyrite's by over 1 eV, so levels may lie nearer one edge or both than is given.", "The remaining notes are on the crystal's structure and ground state.", "The gap in r²SCAN+rVV10 is typically 20 to 30% too narrow, by our tests."], "caution": "Some of these results are doubtful; see the notes after them.", "structure": {"cell": {"a": 6.69, "b": 7.605, "c": 13.37, "alpha": 75.41, "beta": 84.65, "gamma": 80.38}, "sites": [["Fe", "1a", 0, 0, 0], ["Cu", "2i", 0.4348, 0.398, 0.082], ["C", "2i", 0.0087, 0.8386, 0.2177], ["C", "2i", 0.0361, 0.6034, 0.7638], ["C", "2i", 0.0604, 0.2433, 0.6825], ["C", "2i", 0.0617, 0.7098, 0.6646], ["C", "2i", 0.0892, 0.6588, 0.3881], ["C", "2i", 0.1902, 0.5702, 0.8314], ["C", "2i", 0.2449, 0.7796, 0.6368], ["C", "2i", 0.2688, 0.242, 0.6592], ["C", "2i", 0.2742, 0.8943, 0.5364], ["C", "2i", 0.275, 0.2205, 0.0748], ["C", "2i", 0.3149, 0.651, 0.0364], ["C", "2i", 0.3172, 0.0879, 0.8375], ["C", "2i", 0.3939, 0.7401, 0.7091], ["C", "2i", 0.3969, 0.1599, 0.7389], ["N", "2i", 0.1166, 0.0879, 0.8591], ["N", "2i", 0.1721, 0.1294, 0.0511], ["N", "2i", 0.1988, 0.7872, 0.0223], ["N", "2i", 0.2175, 0.5731, 0.4399], ["N", "2i", 0.2918, 0.9892, 0.4547], ["N", "2i", 0.3662, 0.6381, 0.8052], ["H", "2i", 0.0557, 0.259, 0.3902], ["H", "2i", 0.1034, 0.4526, 0.2094], ["H", "2i", 0.1686, 0.8395, 0.1974], ["H", "2i", 0.1736, 0.4882, 0.9099], ["H", "2i", 0.3256, 0.3065, 0.5825], ["H", "2i", 0.4137, 0.0283, 0.9017], ["H", "2i", 0.4405, 0.8478, 0.2754], ["H", "2i", 0.4641, 0.2055, 0.3108]], "relaxed_in": "r²SCAN+rVV10", "starting_structure": "a measured one from the Crystallography Open Database"}, "values": {"host_band_gap_eV": 2.72, "stable_charges": [0, -1], "transition_levels": [{"charges": "0/-1", "above_valence_band_eV": 1.55, "below_conduction_band_eV": 1.17}]}, "ground_state": {"method": "r²SCAN+rVV10", "program": "our DFT code", "energy_above_hull_meV_per_atom": 283, "magnetic_order": "none"}, "notes_on_the_results": {"notes": ["Charges from +3 to −1 were calculated, in a supercell of 118 atoms whose images lie 9.3 Å apart. There, at one mean-value k-point, away from Γ, VASP relaxed eleven defect structures with PBEsol, and then, with r²SCAN+rVV10, the best at each charge that the defect held. A relaxation stops, often at its first step in the second functional, once it is predicted to gain under 4 meV more in the first or 8 meV in the second, and that gain is counted. One that runs out of steps may have up to 50 meV left. The size correction (after Kumagai and Oba) uses a static permittivity of 3.6 to 4.7 by axis. Of two sites it is on the one that is lowest at a charge of +1, by 1.03 eV in PBEsol. Its other charges were started only there, and on another site its levels may differ. Of the eight sites that H has, only three were calculated.", "VASP then ran HSE06 on three of the defect's structures and on the perfect cell, with the atoms held. Those are the states that were stable in r²SCAN or might become so, and the hybrid hasn't tested any other charge. The valence-band top is the perfect cell's highest level, moved by r²SCAN's step from its k-point to the true top, and the gap of 2.7 eV is HSE06's by our DFT code.", "As the Fermi level rises through the gap, the defect's charge goes from 0 to −1. (0/−1) lies 1.55 eV above the valence-band top and 1.17 eV below the conduction-band bottom. No positive state was found to be stable in the gap (though the crossing (+1/0) lies only 0.15 eV inside the valence band).", "Counting from the valence-band top, the study from r²SCAN+rVV10's energies, in the same gap, has (+1/0) at 0.02 eV; (0/−1) at 1.67 eV.", "At a charge of 0, with one unpaired electron and 68% of the atoms' spin on one Cu and one C, one H atom nearby moves 2.1 Å, to lie between two empty sites, and then has 1 C at 1.08 Å, while 2 other H atoms move 1.2 to 1.9 Å. At a charge of −1, one H atom nearby moves 1.1 Å, to lie between two empty sites, and then has 1 C at 1.09 Å, while 2 other H atoms move 0.6 to 0.9 Å, and two C have formed a bond of 1.55 Å.", "At a charge of +1, HSE06 leaves a force of 1.1 eV/Å, net of any in the perfect cell, on an atom of a localised state that misses being stable by 0.15 eV, so that state might gain up to some tenths of an eV by relaxing.", "It didn't settle on every site, so a lower one may have been missed.", "The remaining notes are on the crystal's structure and ground state.", "Its volume ends 6% smaller than in the measured structure from which it began. The calculation leaves out thermal and zero-point expansion."], "on_the_method": {"known_error": "This sort of defect wasn't checked systematically, but donors' levels deeper than 0.1 eV were 0.3 eV from measured ones on average, and anion vacancies' 0.5 eV."}}, "run_times": {"this_property": ["Our DFT code, r²SCAN single point, 2 runs (59 atoms): 10 s (18 k-points) and 24 s (80 k-points) on 16 vCPUs (AMD EPYC).", "Our DFT code, r²SCAN single point with band energies, 4 runs (59 atoms): from 16 s (18 k-points, bands at 15 k-points) to 33 s (18 k-points, bands at 88 k-points) on 16 vCPUs (AMD EPYC), summing to 95 s.", "Our DFT code, HSE06 single point with band energies (59 atoms, 18 k-points, bands at 6 k-points): 7.2 min on 32 vCPUs (AMD EPYC).", "Our DFT code, r²SCAN DFPT Γ-point phonons, permittivity and Born charges with their ground state (59 atoms, 40 k-points, further k-points of its own for the field's response): 7.5 min on 16 vCPUs (Intel Xeon).", "pydefect, finite-size charge corrections, 11 runs: 2 to 4 s each on 4 vCPUs, summing to 32 s.", "Its runs, timed or not, include those on the perfect crystal, and the semilocal search for the defect's structures."]}}